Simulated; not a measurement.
{"material": "amorphous SiO₂/largely crystalline HfO₂ with an oxide layer of 50% Sn and 50% Zr", "family": "dipole layers between amorphous silica and largely crystalline hafnia", "design": {"dopant": "Zr", "codopant": "Sn", "share": 50}, "added_cations_1e14_per_cm2": {"Sn": 3.63, "Zr": 3.63}, "method": "Learned potentials made this structure. NEP89 quenched the two films, and PET-MAD relaxed them, and then, with every mass set to 25 u, melted the middle of the stack at 5000 K, held it at 3200 K for 4.5 ps, cooled it to 1400 K in 9 ps and then to 100 K, and relaxed it. r²SCAN at 500 eV (PAW, Γ point, dipole correction) then relaxed it for up to 12 steps, towards 0.12 eV/Å. Atoms tagged 0 stayed where the potentials put them, and those tagged 2 moved as one body. The undoped stacks' and crystalline oxides' values were calculated beforehand in the DFT code, with the same PAW files. A threshold shift is the vacuum step of a blank, which is the same stack with a layer of HfO₂, less this stack's.", "check_against_measurements": "This method missed its check: for six elements, differences between mean shifts were 0.32 V off, where 0.25 was allowed and predicting no change gives 0.44. That supports a large change's direction, and not its size. The other quantities are unchecked. No measured shift was compared for Sn. No measured shift was compared for Zr.", "limits": "There is no silicon channel, gate metal or fixed charge, and the layer was put at the interface by hand. The potentials have no explicit long-range electrostatics. PET-MAD's energies favour large dipoles more than r²SCAN's do, so it probably exaggerates differences between layers. The slab's free faces can set its gap. The melt's height is fixed by an assumed volume for each oxide, which the added thickness mostly repeats.", "note": "This is one small glass. Its step scatters from glass to glass by 0.6 to 1.2 V, depending on the layer, so only the mean of many is a prediction. A state's shares are as the DFT code divides it among the atoms, and another division would give other shares.", "zero_of_the_shifts": "The blank only adds HfO₂ to HfO₂, which should shift nothing, yet its vacuum step lies 0.26 ± 0.05 V from that of the stack with no layer, for an unknown cause. So the zero of these shifts is unsure by about that much, and those from the blank were mostly more negative than the measured ones. This layer's mean shift is negative from the blank and positive from the stack with no layer, so the calculation doesn't show which way it moves a threshold.", "threshold_shift_of_all_cells_V": {"mean": -0.092, "standard_error": 0.066, "cells": 121, "mean_from_the_stack_with_no_layer": 0.193}, "r2SCAN": {"vacuum_step_hafnia_less_silica_eV": -1.753, "slab_gap_eV": 3.429, "highest_filled_state_shares": {"O": 0.96, "Si": 0.02, "Hf": 0.01, "Zr": 0.01, "Sn": 0.01}, "lowest_empty_state_shares": {"O": 0.56, "Si": 0.01, "Hf": 0.08, "Zr": 0.03, "Sn": 0.32}, "threshold_shift_V": 0.057, "largest_force_left_eV_per_angstrom": 0.108, "dopants": {"Sn": {"effective_coordination_number": 4.44, "oxygen_bond_angstrom": 1.998, "share_of_its_oxygens_on_Si": 0.38, "share_of_its_oxygens_on_Hf": 0.5}, "Zr": {"effective_coordination_number": 5.75, "oxygen_bond_angstrom": 2.118, "share_of_its_oxygens_on_Si": 0.27, "share_of_its_oxygens_on_Hf": 0.68}}, "Si_O_Si_bridges": 41, "oxygens_on_one_Si": 14, "O_O_bonds": 0}, "structure_from_the_learned_potentials": {"cell_angstrom": [10.5, 10.5, 29.0], "elements": "O O O O O Si Si O O O O O O O Si O O Si O O O Si Si Si Si O O Si O O O Si O Si O O O O O O O Si O O O Si O Si O O Si Si O O Si O Si O O Si Si O O O Si O Si O O Si O Si O O O O Hf Hf O Hf Hf O O O O O O O O Hf O O Hf Hf O Hf O Hf Hf O O O Hf O Hf Hf O Hf O Hf O O O O Hf O Hf Hf O Hf O Hf O Hf O O O O O O O O O O O O O O O Hf Hf Hf O O O Zr O Sn Zr Zr O O O O O Sn O O Sn Sn O O O O O Zr O O", "tags": "000100001100000111100001011101001111100100100110101111101101001110011110211212212211111222212122211111211222112122121222111211122212112221212112111111111111111111111111", "positions_angstrom": [[8.595, 2.858, 5.115], [7.49, 2.323, 7.425], [4.572, 2.184, 7.709], [4.815, 6.565, 11.55], [8.938, 7.068, 8.366], [7.246, 3.088, 6.016], [4.482, 1.883, 6.12], [7.182, 4.684, 6.299], [6.071, 4.548, 10.514], [4.91, 10.478, 9.176], [0.291, 10.341, 7.779], [3.583, 8.041, 5.663], [9.866, 8.601, 6.073], [5.073, 6.066, 6.227], [10.054, 2.414, 5.717], [10.368, 4.859, 12.012], [3.292, 8.64, 12.847], [4.969, 1.616, 9.208], [3.874, 2.167, 10.31], [5.875, 2.416, 5.436], [7.478, 7.368, 6.265], [3.532, 6.531, 6.267], [8.811, 2.454, 8.347], [3.475, 7.533, 11.686], [6.568, 6.095, 6.802], [8.396, 3.616, 9.385], [2.608, 10.495, 10.354], [2.985, 5.203, 13.143], [2.935, 6.519, 7.788], [3.555, 4.982, 9.715], [10.207, 0.818, 5.379], [3.209, 9.513, 6.251], [3.936, 4.246, 12.219], [10.106, 8.835, 11.662], [0.523, 9.542, 12.781], [2.395, 6.353, 12.132], [9.046, 1.157, 9.247], [2.65, 5.409, 5.453], [6.499, 6.269, 8.423], [6.391, 2.062, 9.85], [4.184, 0.282, 5.875], [2.167, 3.931, 5.994], [0.95, 5.551, 9.548], [8.343, 9.506, 7.892], [10.048, 2.59, 7.327], [7.757, 6.678, 9.442], [2.069, 4.431, 14.193], [9.527, 10.202, 8.789], [8.748, 5.818, 10.414], [0.786, 3.398, 5.291], [4.597, 5.036, 10.946], [3.451, 0.993, 11.38], [9.889, 9.52, 10.203], [3.475, 8.159, 10.182], [10.387, 5.872, 10.757], [2.064, 4.099, 7.629], [3.541, 9.582, 9.387], [4.845, 0.302, 11.88], [1.741, 9.798, 5.655], [7.174, 3.345, 10.458], [8.673, 8.107, 7.097], [3.147, 9.31, 7.853], [0.158, 7.384, 11.257], [6.146, 8.463, 13.149], [7.279, 7.796, 12.175], [3.262, 2.797, 5.59], [2.335, 5.307, 8.699], [7.115, 7.714, 10.544], [6.08, 2.045, 13.789], [5.973, 3.077, 14.985], [8.637, 8.694, 12.426], [0.245, 10.005, 6.189], [3.964, 2.717, 23.818], [10.293, 7.64, 18.033], [5.182, 2.581, 20.29], [1.523, 2.716, 23.879], [1.282, 2.783, 18.399], [2.672, 4.466, 23.453], [9.172, 7.965, 21.864], [3.463, 1.223, 16.413], [0.084, 6.215, 22.354], [9.213, 9.721, 23.815], [10.478, 1.138, 18.188], [5.268, 0.442, 17.178], [2.735, 6.176, 19.993], [7.396, 0.502, 18.675], [2.43, 0.603, 18.265], [9.212, 2.72, 23.817], [6.771, 2.718, 23.872], [2.671, 0.966, 23.452], [6.452, 0.968, 22.054], [5.174, 6.278, 20.158], [7.918, 4.467, 23.446], [4.021, 4.405, 19.695], [1.523, 9.714, 23.877], [0.086, 2.717, 22.349], [9.175, 0.974, 21.861], [9.769, 5.738, 16.116], [3.764, 1.157, 19.757], [6.848, 2.754, 16.322], [9.457, 7.258, 14.937], [1.364, 5.961, 16.451], [2.671, 7.964, 23.454], [4.081, 0.119, 14.724], [1.36, 6.318, 18.531], [5.334, 6.218, 22.344], [6.448, 4.468, 22.055], [7.919, 7.967, 23.446], [10.49, 4.464, 18.182], [9.134, 4.451, 19.743], [3.924, 0.968, 21.867], [10.484, 6.188, 20.206], [6.772, 6.218, 23.87], [3.965, 9.72, 23.824], [9.158, 7.782, 19.696], [3.923, 7.972, 21.868], [0.802, 9.741, 17.545], [7.921, 0.968, 23.444], [1.2, 0.967, 22.063], [0.087, 9.715, 22.348], [4.658, 9.806, 20.139], [2.227, 10.045, 13.741], [2.513, 2.792, 20.006], [5.334, 2.717, 22.346], [5.044, 5.842, 16.488], [8.027, 5.73, 17.087], [7.981, 2.875, 19.316], [1.198, 4.468, 22.067], [1.525, 6.215, 23.885], [3.967, 6.218, 23.821], [10.354, 2.718, 20.229], [6.772, 9.718, 23.872], [2.022, 2.735, 16.505], [2.188, 8.276, 18.529], [9.169, 4.474, 21.862], [3.921, 4.472, 21.864], [9.213, 6.217, 23.826], [2.707, 4.622, 18.106], [1.2, 7.962, 22.066], [9.11, 1.069, 19.655], [5.333, 9.719, 22.349], [3.858, 7.908, 19.72], [4.387, 3.061, 15.514], [6.45, 7.969, 22.056], [7.535, 10.493, 14.524], [3.026, 4.671, 15.978], [6.781, 8.172, 16.006], [6.384, 9.437, 17.675], [6.446, 6.262, 18.21], [6.311, 2.365, 18.141], [4.228, 2.346, 18.1], [7.822, 3.23, 11.925], [1.841, 10.253, 15.836], [7.511, 8.231, 18.736], [6.465, 4.546, 14.427], [8.627, 4.663, 12.981], [5.057, 7.956, 18.122], [9.992, 9.69, 20.051], [5.77, 0.091, 13.605], [8.519, 8.941, 15.11], [9.372, 4.423, 14.753], [5.756, 4.389, 18.571], [7.464, 6.358, 12.968], [3.956, 6.006, 14.249], [9.642, 9.731, 16.499], [5.849, 6.426, 14.801], [7.935, 6.024, 19.777], [2.482, 1.177, 12.661]]}, "structure_after_r2SCAN": {"cell_angstrom": [10.5, 10.5, 29.0], "elements": "O O O O O Si Si O O O O O O O Si O O Si O O O Si Si Si Si O O Si O O O Si O Si O O O O O O O Si O O O Si O Si O O Si Si O O Si O Si O O Si Si O O O Si O Si O O Si O Si O O O O Hf Hf O Hf Hf O O O O O O O O Hf O O Hf Hf O Hf O Hf Hf O O O Hf O Hf Hf O Hf O Hf O O O O Hf O Hf Hf O Hf O Hf O Hf O O O O O O O O O O O O O O O Hf Hf Hf O O O Zr O Sn Zr Zr O O O O O Sn O O Sn Sn O O O O O Zr O O", "tags": "000100001100000111100001011101001111100100100110101111101101001110011110211212212211111222212122211111211222112122121222111211122212112221212112111111111111111111111111", "positions_angstrom": [[8.595, 2.858, 5.115], [7.49, 2.323, 7.425], [4.572, 2.184, 7.709], [4.873, 6.473, 11.522], [8.938, 7.068, 8.366], [7.246, 3.088, 6.016], [4.482, 1.883, 6.12], [7.182, 4.684, 6.299], [6.117, 4.496, 10.471], [4.956, 10.443, 9.124], [0.291, 10.341, 7.779], [3.583, 8.041, 5.663], [9.866, 8.601, 6.073], [5.073, 6.066, 6.227], [10.054, 2.414, 5.717], [10.383, 4.824, 11.961], [3.321, 8.492, 12.805], [5.001, 1.578, 9.175], [3.914, 2.106, 10.289], [5.875, 2.416, 5.436], [7.478, 7.368, 6.265], [3.532, 6.531, 6.267], [8.811, 2.454, 8.347], [3.531, 7.443, 11.606], [6.568, 6.095, 6.802], [8.408, 3.632, 9.354], [2.63, 10.435, 10.325], [2.946, 5.088, 12.964], [2.935, 6.519, 7.788], [3.595, 4.95, 9.649], [10.207, 0.818, 5.379], [3.209, 9.513, 6.251], [3.946, 4.136, 12.096], [10.134, 8.818, 11.633], [0.548, 9.512, 12.755], [2.418, 6.259, 11.95], [9.044, 1.156, 9.248], [2.65, 5.409, 5.453], [6.499, 6.269, 8.423], [6.424, 2.008, 9.823], [4.184, 0.282, 5.875], [2.167, 3.931, 5.994], [0.955, 5.554, 9.528], [8.343, 9.506, 7.892], [10.048, 2.59, 7.327], [7.765, 6.661, 9.417], [2.018, 4.299, 13.978], [9.527, 10.202, 8.789], [8.75, 5.809, 10.395], [0.786, 3.398, 5.291], [4.635, 4.96, 10.872], [3.491, 0.924, 11.339], [9.889, 9.516, 10.199], [3.589, 8.116, 10.133], [10.388, 5.855, 10.73], [2.064, 4.099, 7.629], [3.594, 9.549, 9.363], [4.846, 0.129, 11.774], [1.741, 9.798, 5.655], [7.207, 3.29, 10.422], [8.673, 8.107, 7.097], [3.147, 9.31, 7.853], [0.158, 7.365, 11.234], [6.155, 8.394, 13.032], [7.32, 7.756, 12.096], [3.262, 2.797, 5.59], [2.335, 5.307, 8.699], [7.149, 7.736, 10.485], [6.152, 1.924, 13.441], [6.017, 2.951, 14.644], [8.658, 8.681, 12.419], [0.245, 10.005, 6.189], [4.173, 2.556, 23.44], [10.389, 7.438, 17.684], [5.423, 2.379, 19.904], [1.731, 2.555, 23.5], [1.449, 2.637, 18.161], [2.88, 4.305, 23.075], [9.38, 7.804, 21.486], [3.554, 1.173, 16.178], [0.292, 6.054, 21.976], [9.421, 9.56, 23.436], [10.576, 1.048, 17.816], [5.206, 0.339, 17.338], [2.926, 6.019, 19.653], [7.595, 0.375, 18.233], [2.507, 0.57, 18.033], [9.42, 2.559, 23.439], [6.979, 2.557, 23.493], [2.879, 0.805, 23.074], [6.66, 0.807, 21.675], [5.357, 6.162, 19.793], [8.126, 4.306, 23.067], [4.176, 4.226, 19.322], [1.731, 9.553, 23.499], [0.294, 2.556, 21.97], [9.383, 0.813, 21.482], [9.928, 5.628, 15.909], [4.023, 0.969, 19.356], [6.863, 2.545, 15.97], [9.568, 7.11, 14.676], [1.532, 5.895, 16.169], [2.88, 7.804, 23.076], [4.241, -0.033, 14.648], [1.513, 6.195, 18.234], [5.542, 6.057, 21.966], [6.656, 4.307, 21.676], [8.127, 7.806, 23.068], [10.623, 4.354, 17.831], [9.266, 4.336, 19.365], [4.132, 0.807, 21.488], [10.654, 6.04, 19.86], [6.98, 6.057, 23.492], [4.173, 9.559, 23.446], [9.28, 7.629, 19.346], [4.131, 7.811, 21.489], [0.884, 9.63, 17.35], [8.129, 0.807, 23.066], [1.408, 0.806, 21.684], [0.295, 9.554, 21.969], [4.897, 9.618, 19.825], [2.292, 9.946, 13.647], [2.753, 2.628, 19.722], [5.542, 2.556, 21.967], [5.174, 5.685, 16.236], [8.212, 5.58, 16.909], [8.154, 2.726, 18.985], [1.406, 4.307, 21.689], [1.733, 6.054, 23.507], [4.176, 6.057, 23.443], [10.545, 2.595, 19.854], [6.981, 9.558, 23.494], [2.093, 2.602, 16.204], [2.29, 8.178, 18.293], [9.378, 4.313, 21.484], [4.129, 4.311, 21.486], [9.421, 6.056, 23.447], [2.762, 4.458, 17.829], [1.408, 7.801, 21.687], [9.258, 0.941, 19.276], [5.542, 9.558, 21.97], [4.013, 7.763, 19.386], [4.435, 2.934, 15.139], [6.658, 7.808, 21.677], [7.504, 10.348, 14.555], [3.064, 4.502, 15.712], [6.91, 7.974, 15.802], [6.476, 9.318, 17.393], [6.578, 6.159, 17.907], [6.461, 2.261, 17.844], [4.328, 2.407, 17.75], [7.908, 3.146, 11.853], [1.959, 10.165, 15.665], [7.586, 8.132, 18.507], [6.532, 4.435, 14.136], [8.647, 4.591, 12.922], [5.141, 7.832, 17.751], [10.19, 9.547, 19.582], [5.851, -0.027, 13.455], [8.625, 8.792, 14.878], [9.441, 4.248, 14.639], [5.967, 4.26, 18.287], [7.514, 6.325, 12.876], [3.927, 5.851, 14.088], [9.804, 9.567, 16.214], [5.846, 6.325, 14.537], [8.091, 5.908, 19.514], [2.568, 1.124, 12.648]]}, "run_times": ["melt and quench of 2 cells with the learned potential PET-MAD, 64 runs (168 atoms): 2,034 to 7,077 s each on 4 vCPUs (AMD EPYC, Intel Xeon).", "r²SCAN relaxation, 127 runs (168 atoms): 129 to 1,223 s each on 16 vCPUs (AMD EPYC, Intel Xeon).", "HSE06 single point, 4 runs (168 atoms): 592 to 696 s each on 16 vCPUs (AMD EPYC, Intel Xeon)."]}